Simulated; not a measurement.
{"formula": "CsCl", "space_group": "Pm-3m", "property": "surface energy and band edges", "of": {"face": "(2 1 1)", "termination": "half a plane of CsCl, with CsCl at 1.67 Å beneath it as cut"}, "method": {"name": "r²SCAN+rVV10 on a slab, with HSE06 for the band edges that are marked so", "program": "dft", "known_error": "In our tests on ten faces, ionisation energies were on average 0.4 eV off in HSE06 and 0.8 in r²SCAN, and up to 1.1 and 1.7 too low (MgO), and seven faces' affinities 0.3 and 0.4 eV off on average, and up to 0.9 and 1.2; the surface energy is untested."}, "notes": ["The band edges are the crystal's own, and leave out the face's states in the gap.", "The cut leaves half of one plane on each side, and a face that ends in a whole plane can have very different values.", "The cut breaks 19.6 Cs–Cl (3.54 Å) bonds per nm², for the two new faces together.", "The slab is bare and stoichiometric. A learned potential (PET-OMat) chose its cut and starting positions, from which r²SCAN+rVV10 relaxed it, with its middle held. A reconstruction may have been missed.", "The remaining notes are on the crystal's structure and ground state.", "The gap of a halide in r²SCAN+rVV10 is typically 25 to 35% too narrow, by our tests."], "values": {"surface_energy_J_per_m2": 0.29, "ionisation_energy_eV": 6.03, "electron_affinity_eV": 0.22, "ionisation_energy_hse06_eV": 6.59, "electron_affinity_hse06_eV": -0.06, "filled_surface_states_above_valence_top_eV": 0.18, "tensile_surface_stress_averaged_over_directions_N_per_m": 0.2, "outer_atoms_move_out_from_slab_middle_A": {"Cs": 0.02, "Cl": 0.0}}, "measured": ["Measured on CsCl (Pm-3m): ionisation energy 7.71 eV (photoelectric threshold)."], "structure": {"cell": {"a": 4.085}, "sites": [["Cs", "1a", 0, 0, 0], ["Cl", "1b", 0.5, 0.5, 0.5]], "relaxed_in": "r²SCAN+rVV10", "starting_structure": "a measured one from the Crystallography Open Database", "slab": {"atoms": 48, "thickness_A": 20.0, "surface_cell": {"a": 7.08, "b": 11.55, "gamma": 90.0}}}, "ground_state": {"method": "r²SCAN+rVV10", "program": "dft", "energy_above_hull_meV_per_atom": 0, "magnetic_order": "none"}, "notes_on_the_results": {"notes": ["Another cut of this face gives 0.29 J/m²."]}, "run_times": {"this_property": ["The learned potential PET-OMat, first guess at the structure, which DFT may not use (2 atoms): 6 s on 4 vCPUs (AMD EPYC).", "The learned potential PET-OMat, screening and relaxations of candidate slabs, 3 runs (at most 128 atoms): from 20 s (1 face) to 71 s (8 faces) on 16 vCPUs (AMD EPYC), summing to 2.0 min.", "r²SCAN+rVV10 relaxation in a fixed cell, 9 runs (cell with vacuum): from 13 s (14 atoms, 12 k-points, 2 steps) to 63 s (76 atoms, 3 k-points, 3 steps) on 16 vCPUs (Intel Xeon), summing to 4.7 min.", "r²SCAN+rVV10 relaxation in a fixed cell (10 atoms, 12 k-points, cell with vacuum, 4 steps): 15 s on 4 vCPUs (Intel Xeon).", "r²SCAN+rVV10 single point, 10 runs (cell with vacuum): from 14 s (36 atoms, 4 k-points) to 94 s (76 atoms, 6 k-points) on 16 vCPUs (Intel Xeon), summing to 5.5 min.", "r²SCAN+rVV10 single point, 10 runs: from 6 s (2 atoms, 180 k-points) to 44 s (18 atoms, 12 k-points, cell with vacuum) on 4 vCPUs (Intel Xeon), summing to 3.0 min.", "r²SCAN+rVV10 single point with band energies, 5 runs (cell with vacuum): from 20 s (14 atoms, 20 k-points, bands at 33 k-points) to 4.0 min (76 atoms, 6 k-points, bands at 17 k-points) on 16 vCPUs (Intel Xeon), summing to 7.1 min.", "r²SCAN+rVV10 single point with band energies (2 atoms, 5×5×5 k-mesh, bands at 1 k-point): 3 s on 4 vCPUs (Intel Xeon).", "HSE06 single point with band energies (2 atoms, 5×5×5 k-mesh, bands at 3 k-points): 7 s on 16 vCPUs (Intel Xeon).", "HSE06 single point, 5 runs (cell with vacuum): from 14 s (10 atoms, 9 k-points) to 1.7 min (36 atoms, 4 k-points) on 16 vCPUs (Intel Xeon), summing to 4.9 min.", "Together these used 6.7 vCPU-hours.", "These runs were for 5 cuts of its faces together."]}}